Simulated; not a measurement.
{"formula": "Te2SeO7", "space_group": "Pmn2_1", "property": "point defect", "of": {"defect": "Nb on Te's site"}, "method": {"name": "r²SCAN+rVV10 supercell at one k-point, searched from several starting structures in PBEsol, relaxed in VASP, given its energies by single points in our DFT code, corrected for its size, and set against HSE06's band edges", "program": "VASP 6.6.1 for the supercells' structures, with our DFT code for their energies, our DFT code for the band edges and the permittivity, and pydefect 0.10.1 for the correction", "known_error": "Twenty donors' levels were 0.15 eV from measured ones on average, but the seven deeper than 0.1 eV were 0.4 off and the worst 1.4; formation energies were 0.5 eV off for Schottky and Frenkel pairs, nearly all in halides, and a like calculation of neutral oxygen vacancies was 0.8 eV off. All those tests but the oxygen vacancies' had VASP's energies for the supercells, and not our DFT code's. The cells weren't relaxed again in our DFT code, which would usually change the energies only slightly."}, "notes": ["Charges from +1 to −1 were calculated, in a supercell of 80 atoms whose images lie 11.3 Å apart. There, at one mean-value k-point, away from Γ, VASP relaxed ten defect structures with PBEsol, and then, with r²SCAN+rVV10, the best at each charge that the defect held. A relaxation stops, often at its first step in the second functional, once it is predicted to gain under 4 meV more in the first or 8 meV in the second, and that gain is counted. One that runs out of steps may have up to 50 meV left. The size correction (after Kumagai and Oba) uses a static permittivity of 12.2 to 15.3 by axis.", "Where Nb has a partly filled d or f shell, its levels are less sure, since r²SCAN misplaces such a shell.", "Each charge's spin was chosen at a k-point that splits degenerate levels, and in PBEsol unless another came close there, so a higher one may be the true one. Only the nearest neighbours are listed, so longer bonds may be left out. HSE06 often makes so wide a gap too narrow, by a few tenths of an eV or, in the widest, by over 2 eV, so levels may lie further from one edge or both than is given, and one just inside the true gap may be missed. The edges' error also passes into the formation energies of charged states, and of those with a shallow or localised carrier.", "The remaining notes are on the crystal's structure and ground state.", "The gap in r²SCAN+rVV10 is typically 20 to 30% too narrow, by our tests."], "caution": "Some of these results are doubtful; see the notes after them.", "structure": {"cell": {"a": 8.577, "b": 7.371, "c": 4.768}, "sites": [["Te", "4b", 0.2062, 0.1709, 0], ["Se", "2a", 0, 0.4595, 0.4315], ["O", "2a", 0, 0.103, 0.1293], ["O", "2a", 0, 0.3027, 0.6792], ["O", "2a", 0, 0.6649, 0.5561], ["O", "4b", 0.1588, 0.431, 0.2363], ["O", "4b", 0.2147, 0.9165, 0.8469]], "relaxed_in": "r²SCAN+rVV10", "starting_structure": "a calculated one from the Open Quantum Materials Database"}, "values": {"host_band_gap_eV": 4.55, "stable_charges": null, "transition_levels": [{"charges": "+1/0", "above_valence_band_eV": null, "below_conduction_band_eV": null}, {"charges": "0/-1", "above_valence_band_eV": null, "below_conduction_band_eV": null}], "formation_energy_with_fermi_level_at_valence_band_top_eV": {"+1": -0.88, "0": null, "-1": 2.52}, "formation_energy_with_fermi_level_in_mid_gap_eV": null, "growth_for_these_energies": {"chemical_potentials_from_elements_at_0_K_eV": {"Nb": -8.68, "Te": -2.09}, "in_equilibrium_with": ["the phases into which the crystal would decompose, in its place", "solid TeO₃ from the Materials Project", "solid TeSeO₄ from the Materials Project", "solid Te₄O₉ from the Materials Project", "solid Nb₂O₂(Se₂O₅)(SeO₃)₂ from the Materials Project"]}}, "ground_state": {"method": "r²SCAN+rVV10", "program": "our DFT code", "energy_above_hull_meV_per_atom": 37, "magnetic_order": "none"}, "notes_on_the_results": {"notes": ["Aligned by the mean electrostatic potential, HSE06's valence-band top lies 0.55 eV below r²SCAN+rVV10's, and its conduction-band bottom 0.40 eV above r²SCAN+rVV10's, whose gap is 3.60 eV with the supercell's settings. These values leave out spin–orbit coupling, which narrows the ground state's gap by 0.04 eV. Unless it is said below, a deep level stays put while those edges move, so its depth changes by that edge's shift.", "The formation energies and levels are from single points in our DFT code with r²SCAN+rVV10, at the same k-point, on the structures that VASP relaxed: the perfect cell's and the defect's at charges of +1, 0 and −1. The elements' energies are our DFT code's too, as the chemical potentials are. The structures, the spins, the orbitals that decide which states count and the trapped hole's binding are VASP's. So are r²SCAN's own gap and band edges above.", "The level (0/−1) isn't settled: at a charge of 0, the search for a trapped hole found only one that has at most a quarter of its orbital on any one atom, and whose depth this method can't give. Such a carrier can still be a small polaron that one atom shares with its neighbours. By r²SCAN or r²SCAN+rVV10, with the self-interaction taken out, most that we examined had over two thirds of their orbital on seven atoms. Whatever that state's energy, the charges +1 and −1 cross 1.70 eV above the valence-band top and 2.85 eV below the conduction-band bottom, so the acceptor level is at least that deep. The charge of +1 may not be stable at all, since the state at a charge of 0 may lie lower.", "At a charge of +1, it has 5 O at 1.84 to 2.12 Å, where Te had 4 O at 1.90 to 2.26 Å, and one O atom has moved 0.9 Å towards the defect's site. At a charge of −1, it has 5 O at 1.78 to 2.18 Å, where Te had 4 O at 1.90 to 2.26 Å, and one O atom has moved 1.4 Å towards the defect's site.", "By these energies the crystal can't form from O₂ at 1000 K and 1 bar (−1.10 eV for O), so, of the growths that its competing phases allow, the one that needs the least of that gas is taken, whether or not it is the best. These energies put the crystal 37 meV per atom above its competing phases of other formulas, so it is taken as level with them, which narrows the chemical potentials' range or fixes them.", "These further numbers aren't settled. A state at a charge of 0 isn't counted, since a carrier might trap itself more deeply. If it is counted, then by r²SCAN+rVV10's own states, at +1, 0 and −1, the metastable (0/−1) lies 0.85 eV above the valence-band top. At a charge of 0 the search for a trapped hole found one that is bound by 0.99 eV, but only 23% of it lies on its leading atom. The distortion that traps the hole costs 1.52 eV, so that its light would peak at 2.04 eV.", "There is only a bound on the energy at a charge of 0, so the levels on either side aren't settled, and nor is the energy in mid-gap.", "These numbers aren't settled, and are only for information. The charges that came out stable are +1 and −1. With the Fermi level at the valence-band top, the formation energy came out at 2.41 eV or less at a charge of 0. A bound isn't a run's energy, but that of the next charge with a weakly bound carrier added. Counted from the valence-band top, the runs put the level (+1/−1) at 1.70 eV. In mid-gap the formation energy came out at 0.25 eV.", "With the Fermi level less than 0.88 eV above the valence-band top, or less than 2.03 eV below the conduction-band bottom, its energy is below zero, so it would form until it had pushed the Fermi level back."]}, "run_times": {"this_property": ["Our DFT code, r²SCAN single point, 2 runs (20 atoms): 11 s (45 k-points) and 34 s (144 k-points) on 4 vCPUs (Intel Xeon).", "Our DFT code, r²SCAN single point with band energies, 2 runs (20 atoms, 45 k-points): 14 s (bands at 47 k-points) and 17 s (bands at 64 k-points) on 16 vCPUs (AMD EPYC).", "Our DFT code, r²SCAN single point with band energies, 2 runs (20 atoms): 16 s (72 k-points, bands at 4 k-points) and 23 s (45 k-points, bands at 10 k-points) on 4 vCPUs (AMD EPYC).", "Our DFT code, HSE06 single point with band energies (20 atoms, 24 k-points, bands at 4 k-points): 1.8 min on 16 vCPUs (AMD EPYC).", "Our DFT code, r²SCAN DFPT Γ-point phonons, permittivity and Born charges with their ground state (20 atoms, 45 k-points, further k-points of its own for the field's response): 56 s on 16 vCPUs (AMD EPYC).", "pydefect, finite-size charge corrections, 17 runs: 2 to 3 s each on 4 vCPUs (AMD EPYC), summing to 39 s.", "Our DFT code, r²SCAN+rVV10 single point, 4 runs (80 atoms, 1 k-point): from 63 s to 2.0 min (spin-polarised) on 4 vCPUs (Intel Xeon), summing to 5.4 min.", "Our DFT code, r²SCAN+rVV10 single point with band energies (20 atoms, 72 k-points, bands at 4 k-points): 45 s on 4 vCPUs (Intel Xeon).", "Its runs, timed or not, include those on the perfect crystal, and any on an element, but not those behind its hull of competing phases."]}}